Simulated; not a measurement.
{"property": "adsorption energy", "adsorbate": "MeCHO", "adsorbate_name": "acetaldehyde", "adsorbate_formula": "C2H4O", "surface": "Ru(0001), with a full layer of H in fcc hollows", "series": ["Adsorption of aldehydes and ketones on Ru(0001), with a full layer of H in fcc hollows, changing the groups on the carbonyl", "Adsorption of MeCHO on Ru(0001), changing how the surface is ended"], "definition": "The energy of the slab with one adsorbate, less those of the relaxed clean slab and the free adsorbate, so that a negative one means binding. It has no zero-point, thermal or spin–orbit term.", "method": "Plane-wave PAW DFT, with a dipole correction and Gaussian smearing of 0.2 eV, extrapolated to none. r²SCAN+rVV10 relaxed the slabs at a cutoff of 570 eV with a shifted 2×2 mesh, and their energies are single points with a shifted 3×3 mesh. rev-vdW-DF2 and vdW-DF2 each relaxed the lowest structure and its references again, with no search of its own (so a looser form may be lower in it) and with the slab scaled to its own lattice, at 510 eV (570 for vdW-DF2). The free adsorbate is in a box, at Γ with 0.01 eV of smearing. The DFT code's cutoffs are the middle of a smooth edge, and its single points have its search for lower electronic states. The slab's runs have no spin.", "slab": "The slab was cut from the bulk crystal, with 4 atomic layers. The lowest 2 are held at the bulk's places. Its cell has 64 Ru and 16 H, and one adsorbate on one side, which is 0.99 per nm².", "search": "The learned potential PET-MAD with D3 and another learned potential proposed poses from 240 starts and 48 further moves. DFT took a few steps in 10 trials, and went on to relax 5. The search was for the whole molecule, and didn't look for its reactions, whose products may lie much lower. Starts were put in contact, so a barrier may lie between the gas and a structure here.", "known_errors": "This sort of face wasn't checked against measurements. On others r²SCAN+rVV10 mostly bound small adsorbates too strongly, with mean errors of 23% for atoms, radicals and CO on bare metals, 31% for other molecules there and 41% on bare conducting compounds. Against the RPA on its own structures, on Cu, Ru, Mo and TiN, r²SCAN+rVV10 bound molecules more strongly by 0.42 eV on average (44%, in 38 cases), and atoms and radicals by 0.45 eV (12%, in 17). rev-vdW-DF2 did so by 21% and 13%. In 70 random cases, two searches that were at least as thorough as this one differed by over 0.05 eV in five (by up to 1.2 eV, or about 50%), and in a sixth only one of them found a minimum with the molecule whole. So a lower structure is missed in a few per cent or more. In 25 cases, 1.3 to 2 times the area moved the energy by 0.02 eV on average (1%), and 0.19 at most. On ten metallic faces two more held layers moved CO's and O's energies by 0.06 eV on average (2%), and by 0.13 at most.", "adsorption_energy_eV": {"r²SCAN+rVV10": -0.31, "rev-vdW-DF2": -0.25, "vdW-DF2": -0.25}, "agreement": "The 3 functionals agree on the sign. They span 0.06 eV, or 19% of r²SCAN+rVV10's value.", "lower_product_from_another_start": {"about": "So in r²SCAN+rVV10 the whole adsorbate is at best metastable. The barrier to this wasn't calculated and may be high, and other products may lie lower.", "binding": "It has become C2H5O (with H from the slab, bonded to the surface's Ru). Within the slab 3 Ru–H bonds opened.", "energy_from_the_same_zero_eV": {"r²SCAN+rVV10": -1.09, "rev-vdW-DF2": -0.91, "vdW-DF2": -0.8}}, "in_r²SCAN+rVV10": {"geometry": {"about": "A bond here is a distance within 0.4 Å of the sum of two covalent radii, or 0.3 Å with H.", "binding": "No atom of it is within bonding distance of the surface, and it has no ordinary hydrogen bond.", "pair_that_comes_nearest_to_a_bond_ang": {"adsorbate O to surface Ru": 3.46}, "height_of_its_lowest_O_over_the_outermost_Ru_ang": 3.46, "its_most_changed_bonds_free_and_adsorbed_ang": {"C–O": [[1.203, 1.206]], "C–C": [[1.495, 1.493]], "C–H": [[1.093, 1.095], [1.087, 1.088], [1.093, 1.094], [1.114, 1.115]]}, "largest_move_in_the_slab_but_for_H_ang": {"Ru": 0.0}, "shortest_distance_to_its_periodic_images_ang": 7.68}, "parts_of_the_energy_eV": {"straining_the_slab": 0.0, "straining_the_adsorbate": 0.0, "joining_the_two_in_those_shapes": -0.31}, "rVV10's_term_within_the_whole_eV": -0.21, "bader_charges_e": {"net_on_the_adsorbate's_atoms": -0.02}, "dipole_of_the_free_adsorbate_debye": 2.85, "work_function_clean_and_covered_eV": [5.08, 4.82], "d_band_centre_of_the_clean_site_from_the_fermi_level_eV": {"Ru": -1.82}, "structure": {"about": "In Å, from the slab's nearest atom, with z along the outward normal.", "cell_ang": [[10.788, 0.0, 0.0], [-5.394, 9.343, 0.0], [0.0, 0.0, 28.0]], "adsorbate": ["C -1.46 1.12 3.02", "C -2.67 1.88 2.59", "O -2.71 3.08 2.42", "H -0.60 1.77 3.11", "H -1.27 0.32 2.29", "H -1.67 0.62 3.97", "H -3.59 1.27 2.42"], "nearest_atoms_of_the_slab": ["H 0.00 0.00 0.00", "H -4.07 2.33 -0.01", "H -2.70 0.01 0.00", "H -1.33 2.33 -0.01", "H -2.70 4.69 0.00", "H -5.39 0.00 0.00", "Ru -1.35 0.78 -1.03", "Ru -2.70 3.12 -1.04", "H -1.35 -2.33 0.00", "Ru -4.05 0.78 -1.03", "H 1.35 2.34 0.00"]}}, "as_the_other_functionals_relaxed_it": {"rev-vdW-DF2": {"lattice_longer_by_percent": 0.5, "distance_from_its_O_to_Ru_ang": 3.59}, "vdW-DF2": {"lattice_longer_by_percent": 3.6, "distance_from_its_O_to_Ru_ang": 3.66}}, "orbital_levels_from_the_vacuum_eV": {"about": "An empty level within 1.2 eV of the vacuum is left out.", "r²SCAN+rVV10": {"free_adsorbate": {"highest_filled": -6.19, "lowest_empty": -1.66}}}, "runs_below": "They are those on the slab with its adsorbate, and any that ran out of memory. The references' had like inputs, and are left out with their warnings. The first steps were stopped after six on purpose, which the DFT code can call a failure.", "run_times": ["relaxations with a learned potential, and not DFT (87 atoms): 25 s on one shared H100.", "search for poses with the learned potential PET-MAD-S 1.6.0 and D3 (87 atoms): 1,123 s on 16 vCPUs (AMD EPYC).", "r²SCAN+rVV10 first steps from several poses in the DFT code, 3 runs (87 atoms): 403 to 1,155 s each on 8 vCPUs (AMD EPYC, Intel Xeon).", "r²SCAN+rVV10 relaxation, 4 runs (87 atoms): 97 to 212 s each on 8 vCPUs (AMD EPYC, Intel Xeon).", "r²SCAN+rVV10 single point, 5 runs (87 atoms): 351 to 988 s each on 8 vCPUs (AMD EPYC, Intel Xeon).", "rev-vdW-DF2 relaxation, 2 runs (87 atoms): 181 to 196 s each on 8 vCPUs (AMD EPYC).", "rev-vdW-DF2 single point, 2 runs (87 atoms): 152 to 223 s each on 8 vCPUs (Intel Xeon).", "vdW-DF2 relaxation, 2 runs (87 atoms): 260 to 679 s each on 8 vCPUs (AMD EPYC).", "vdW-DF2 single point, 2 runs (87 atoms): 121 to 155 s each on 8 vCPUs (AMD EPYC, Intel Xeon)."]}